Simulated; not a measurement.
{"formula": "TaMo7", "space_group": "Pmmm", "property": "optical response and colour of a metal", "method": {"name": "r²SCAN", "program": "dft", "known_error": "In our tests on 21 metals, its reflectance near 633 nm missed the measured one by 4 percentage points in the median, but by 19 to 28 in copper, TiN and AuAl₂, and in an earlier test by 38 in VN."}, "notes": ["The spectrum is that of independent particles, without local fields or spin–orbit coupling. The free electrons' damping isn't calculated, but taken as 0.1 eV. The transitions between bands are smeared by 0.1 eV, and their lifetimes, which would smooth peaks and dips, are left out.", "A reflectance is a flat surface's at normal incidence, and the colour is that of its mirror reflection in daylight. They and ε are means over polarisations. The film is free-standing and has that mean ε, and the sunlight is AM1.5G. The sphere is far smaller than the wavelength, and a value for a range is a mean over photon energy.", "The lowest plasmon is taken as the first energy at which ε₁ rises through zero with an ε₂ under 2, or under 5 if that zero is sharp. The strongest peak of energy loss can lie far higher. Over 8 eV ε₁ often grazes zero, so the plasmon can be many eV wide, and another zero could have counted. Its energy hasn't been tested against measurement."], "values": {"unscreened_plasma_energy_of_free_electrons_eV": 7.6, "least_unscreened_plasma_energy_over_polarisations_eV": 7.45, "polarisation_of_plasmon_and_onset": "none, as they are those of the mean ε", "lowest_plasmon_eV": 11.08, "interband_onset_eV": null, "reflectance_percent": {"450 nm": 59, "550 nm": 58, "633 nm": 59, "650 nm": 60}, "permittivity_at_633_nm": {"ε1": 0.12, "ε2": 29}, "interband_ε2": {"0.5 eV": 32, "0.75 eV": 25, "1 eV": 27, "1.25 eV": 31, "1.5 eV": 32, "2 eV": 28, "3 eV": 23, "5 eV": 19}, "colour_CIELAB": {"L*": 81, "a*": 0, "b*": -1, "C*": 1}, "sunlight_absorbed_by_an_opaque_piece_percent": 34, "daylight_through_a_10_nm_film_percent": 14, "width_of_hyperbolic_range_eV": 0.0, "absorption_of_a_small_sphere_in_water_um2_per_um3": {"400 to 700 nm": 9.4, "700 to 1350 nm": 4.1}, "mean_interband_ε2_from_800_to_2500_nm": 29}, "structure": {"cell": {"a": 3.17, "b": 4.48, "c": 8.96}, "sites": [["Ta", "1a", 0, 0, 0], ["Mo", "1c", 0, 0, 0.5], ["Mo", "1f", 0.5, 0.5, 0], ["Mo", "1h", 0.5, 0.5, 0.5], ["Mo", "2r", 0, 0.5, 0.2514], ["Mo", "2s", 0.5, 0, 0.2552]], "relaxed_in": "r²SCAN", "starting_structure": "a calculated one from the Alexandria database"}, "ground_state": {"method": "r²SCAN", "program": "dft", "energy_above_hull_meV_per_atom": 5, "magnetic_order": "none"}, "notes_on_the_results": {"notes": ["The free electrons' plasma energy is 7.60 eV (7.7 along a, 7.6 along b and 7.4 along c). The mean ε₁ first rises through zero at 1.95 eV, but with an ε₂ of 29 that is too damped to count as a plasmon. The lowest zero that is sharp, or has little loss, is the plasmon at 11.08 eV.", "Up to 8 eV, the mean ε₂ of the transitions between bands has local peaks of 32 at 1.4 eV and 26 at 4.4 eV. It is already over 1 at 0.3 eV, the lowest energy that is looked at, so no onset is given. A clear window, in which it stays under 1 just above the plasmon, is looked for only where the plasmon lies under 5 eV.", "At 633 nm, by axis, ε is 0.87 + 31i along a, −1.1 + 27i along b and 0.59 + 28i along c.", "The absorption of a small sphere of it in water has no strong, clear peak between 0.5 and 5 eV, but rises to 24 μm² per μm³ by 5 eV. The sphere's plasmon needs ε₁ near −3.5 and a small ε₂.", "From 1.55 eV to 2.00 eV, ε₁ is negative for one polarisation and positive for another, and that is the widest of several such stretches. But to count as hyperbolic it has to be larger in size than ε₂ in both, and no such range is 0.05 eV wide. Within that stretch it comes nearest at 1.97 eV, where ε is 1.0 + 31i along a, −0.82 + 27i along b and 0.79 + 28i along c."]}, "run_times": {"this_property": ["r²SCAN single point with independent-particle optics (8 atoms, 448 k-points, 224-point k-mesh for the optics, 139 bands, k·p interpolation between the k-points): 4.4 min on 4 vCPUs (Intel Xeon)."]}}